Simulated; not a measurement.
{"formula": "AgIrF6", "space_group": "I-4m2", "property": "altermagnetism and spin splitting", "method": {"name": "r²SCAN", "program": "dft", "known_error": "Its classing of a given order agreed with a second analysis for all 137 antiferromagnets in our tests, so it is as sure as the calculated order and structure."}, "notes": ["In the calculated order, spins are opposed in all of the Ir–Ir pairs at 5.38 Å and in none at 6.16 Å. The real crystal's pattern can be another.", "The values leave out spin–orbit coupling.", "The remaining notes are on the crystal's structure and ground state.", "The ground state's two gaps alone don't show whether spin–orbit coupling has inverted the bands.", "With spin–orbit coupling a gap in r²SCAN is usually too narrow, unless the bands are inverted, so it needn't be nearer the real one than the gap without.", "The magnetic orders were compared without spin–orbit coupling, which is strong on Ir, and can change which is lowest.", "r²SCAN can choose the wrong magnetic order, or give one to a crystal that really has none."], "caution": "The crystal's structure or ground state is in some doubt; see the notes after the results.", "values": {"is_altermagnet": false, "largest_spin_moment_within_a_sphere_μB": 0.86}, "structure": {"cell": {"a": 6.16, "c": 6.326}, "sites": [["Ag", "2a", 0, 0, 0], ["Ir", "2c", 0, 0.5, 0.25], ["F", "4f", 0, 0.5, 0.541], ["F", "8h", 0.2197, 0.7197, 0.25]], "relaxed_in": "r²SCAN", "starting_structure": "a calculated one from the Open Quantum Materials Database"}, "ground_state": {"method": "r²SCAN", "program": "dft", "energy_above_hull_meV_per_atom": 56, "magnetic_order": "antiferromagnetic"}, "notes_on_the_results": {"notes": ["It isn't an altermagnet, since a translation takes one spin's atoms to the other's, which makes the two spins' bands the same at every k-point. None of the orders that were searched is one.", "The remaining notes are on the crystal's structure and ground state.", "The crystal's relaxation began in space group F-43m with 8 atoms in the primitive cell, and didn't keep that symmetry.", "The crystal lies 56 meV per atom above another structure of this formula, one from OQMD in space group R-3.", "Without a U, the gap in r²SCAN of a compound with moments on an open d shell can be several times too narrow."]}}